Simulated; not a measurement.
{"formula": "CoAlF6", "space_group": "P-1", "property": "band gap", "method": {"name": "HSE06, without phonons or spin–orbit coupling", "program": "dft", "known_error": "In our tests on 44 magnetic insulators of 3d metals, HSE06 missed the measured gap, mostly an edge of absorption, by 0.7 eV on average, and was usually too wide."}, "notes": ["Whether the gap is direct is judged in the zone of the magnetic cell, which is twice as large as the crystal's primitive cell and folds its bands.", "Excitations within a partly filled d shell can absorb light far below this gap.", "The remaining notes are on the crystal's structure and ground state.", "r²SCAN+U can choose the wrong magnetic order, or give one to a crystal that really has none.", "With a U, an order of the d orbitals can distort a crystal far more than it really does."], "structure": {"cell": {"a": 4.861, "b": 4.887, "c": 5.143, "alpha": 62.29, "beta": 62.01, "gamma": 60.69}, "sites": [["Co", "1a", 0, 0, 0], ["Al", "1h", 0.5, 0.5, 0.5], ["F", "2i", 0.1449, 0.3663, 0.7462], ["F", "2i", 0.2538, 0.8494, 0.2623], ["F", "2i", 0.3744, 0.7408, 0.74]], "relaxed_in": "r²SCAN+U (U = 2.3 eV on Co)", "starting_structure": "a calculated one from the Alexandria database"}, "values": {"band_gap_eV": 3.97, "gap_type": "direct", "least_direct_gap_eV": 3.97, "sizes_of_the_largest_moments_within_atomic_spheres_μB": {"Co": 3.25}}, "ground_state": {"method": "r²SCAN+U", "program": "dft", "energy_above_hull_meV_per_atom": 21, "band_gap_eV": 2.32, "magnetic_order": "antiferromagnetic"}, "notes_on_the_results": {"notes": ["The remaining notes are on the crystal's structure and ground state.", "The crystal's relaxation began in space group R-3 with 8 atoms in the primitive cell, and didn't keep that symmetry."]}, "run_times": {"this_property": ["HSE06 single point with band energies (16 atoms, 60 k-points, bands at 8 k-points, spin-polarised): 37 s on 16 vCPUs (AMD EPYC)."]}}